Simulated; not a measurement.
{"fragment": "H", "formula": "H", "covered_by": "AlCl*, 6 in the cell, or 6.6 a nm²", "face": "CoAl(110)", "about": "Part of a network of reactions for the thermal atomic layer deposition of CoAl on itself. The slab was cut from the crystal at rev-vdW-DF2's lattice (a = 2.839 Å), and is 6.2 Å thick, with its lowest 50% of atoms held and Al and Co outermost. It's the face that NiAl and RhAl have lowest in rev-vdW-DF2, and its surface energy is 5% above that of CoAl's own lowest, (210), at the middle of the film's range of chemical potentials. In rev-vdW-DF2's tests of this slab with Cl, CO and an adatom, a finer k-mesh than the energies' moved an energy of adsorption by up to 0.02 eV (0.8%), a wider cell (where the site was the same) by 0.006 eV (0.3%), and more held layers by 0.04 eV (1.9%), where the percentages are of those energies' mean size. The clean slab has no moment in rev-vdW-DF2, but r²SCAN+rVV10 has a magnetic state that is 41 meV an atom lower, which isn't used.", "method": "Plane-wave PAW DFT in our DFT code. rev-vdW-DF2 made the structures and vibrations, from starts that learned potentials proposed, and r²SCAN+rVV10, optB88-vdW and RPBE are single points on those structures. optB88-vdW is close kin to rev-vdW-DF2, so their agreement shows little. RPBE has no dispersion, so it binds large fragments too weakly, to the slab and to each other. A star marks what is adsorbed. Energies are electronic, with no zero-point energy unless they say so. PET-MAD ran with D3 dispersion. The slab is Al32Co32, with its lowest 32 atoms held, in a cell of 0.91 nm² by 22.5 Å, with a dipole correction. Its k-mesh is 2×2 shifted for structures and 3×3 shifted for energies, which are extrapolated from a Gaussian smearing of 0.2 eV. Each energy had a search for lower electronic states. rev-vdW-DF2's also tested for a magnet, and the other methods have spin only where it found one. In a bond or a structure the slab's atoms are marked (s) and the layer's (l), and z is from the slab's highest atom under the layer alone. Atoms count as bonded within 1.22 times the sum of their covalent radii plus 0.1 Å, and hollows of different stacking aren't told apart. Wavenumbers are with the slab held still, so by the reduced mass the stretch of a bond to one of its atoms is too low, by up to about half where that atom is much the lighter. The layer is held still too, so the stretch of a heavy atom's bond to one of its light atoms can be several times too low. The layer's copies are spectators, and whatever the equation names is added to them. Every structure has that same count, which stay whole on the slab but are arranged anew, and its energy is taken against the layer alone, as its own search arranged it, which needn't be the lowest way. What is added can squeeze the spectators into the rest of a small cell, which can cost more than on a wide face at this coverage. Only a metal atom that is added, bare or in a complex, may bond to spectators, and not if one of its ligands is their like. Any other bond to one counts as another species, and so as another step. Whether such a layer would form, or last at a process's temperature, isn't tested here.", "the_layer_alone_in_rev-vdW-DF2": {"copies_by_their_bonds": {"Al to 2 Al and 2 Co": 6}, "contacts_of_bonding_length_between_copies": {"Al–Cl": 6, "Al–Al": 4}}, "known_errors": ["Against 9 binding energies of H, O and small molecules on Ru, Rh and Ir, derived from measurements, the mean absolute error was 0.33 eV (29% of the mean size) in rev-vdW-DF2, 0.49 (43%) in r²SCAN+rVV10, 0.33 (29%) in optB88-vdW and 0.29 (25%) in RPBE. In rev-vdW-DF2, all of them were too strong. RPBE's error is mostly that of NH₃ and two alkanes, which it binds too weakly or not at all. In rev-vdW-DF2, 7 differences between them of over 0.2 eV (0.61 on average) were 25% off, and 100% had the right sign. So rev-vdW-DF2 missed our pass mark (0.2 eV and 25%, with differences under 50% off and 85% right in sign). Trends between faces are barely tested. No measured case had a halogen, a precursor or a large ligand, or was on Mo or a compound.", "That check is of clean faces. Among spectators only two values were checked, water's binding among O on Ru and CO's barrier to burning among O on Rh (with 0.44 of a layer, against the measured 0.5), and the mean absolute error was 0.18 eV (20% of the mean size) in rev-vdW-DF2, 0.33 (37%) in r²SCAN+rVV10, 0.18 (21%) in optB88-vdW and 0.27 (30%) in RPBE. These are too few for a pass.", "A lower arrangement may exist. A fragment that is no step's reactant has seldom had such a start.", "Of 161 random states and tops on covered faces, a search twice as long from another seed found one lower by over 0.1 eV for 29 (18%), by 1.12 eV at most, and only a higher one for 25. It found one for 1 of the 2 that had none.", "In 14 random cases with no spin in the narrower cells, VASP's r²SCAN+rVV10 gave the saddles' heights over their two ends within 0.008 eV of this program's on average (1.0% of their mean size), and 0.04 eV at worst."], "search": "The learned potential PET-MAD relaxed 72 starts, and then 32 changes to the lowest. Some were set aside, as it bonded to a spectator (27 starts); a spectator broke up (2 starts); a spectator rose out of contact with the slab (1 start). Another learned potential relaxed the lowest again. DFT relaxed 4 of the proposed structures.", "reaction": "0.5 H2(g) → H*", "its_energy_eV": {"covered": {"rev-vdW-DF2": -0.61, "r²SCAN+rVV10": -0.72, "optB88-vdW": -0.55, "RPBE": -0.47, "range": "0.25 eV, 43% of their mean size (0.17 eV without RPBE)", "signs": "agree"}, "clean": {"rev-vdW-DF2": -0.74, "r²SCAN+rVV10": -0.85, "optB88-vdW": -0.68, "RPBE": -0.6}}, "rise_from_the_clean_face_eV": {"rev-vdW-DF2": 0.12, "r²SCAN+rVV10": 0.13, "optB88-vdW": 0.13, "RPBE": 0.13, "range": "0.01 eV, 8% of their mean size (0.01 eV without RPBE)", "signs": "agree"}, "in_rev-vdW-DF2": {"bonded": "H to 2 Co", "bonded_on_the_clean_face": "H to 2 Co", "bonds_to_the_slab_Å": {"H1–Co(s)": [1.66, 1.74]}, "bader_charge_e": -0.38, "work_function_eV": {"the_layer_alone": 4.66, "with_it": 4.61}, "wavenumbers_cm-1": "114 903 1226", "to_the_nearest_spectators_Å": ["H1–Al(l) 2.85", "H1–Cl(l) 3.85", "H1–Al(l) 4.36"], "structure_Å": "H1 0.00 0.00 0.83; Co(s) 0.78 1.17 -0.19; Co(s) -0.80 -1.07 -0.15; Al(l) -1.58 -2.18 1.77; Cl(l) 0.00 -2.99 3.27; Al(l) 3.50 -2.39 1.87"}, "run_times": ["a search for a fragment's layers with the learned potential PET-MAD (84 atoms): 1,362 s on 16 vCPUs (AMD EPYC).", "anneals by molecular dynamics, and relaxations with a learned potential, and not DFT (76 atoms): 79 s on one shared H100.", "relaxations with a learned potential, and not DFT, 2 runs (76 to 77 atoms): 1 to 2 s each on one shared H100.", "rev-vdW-DF2 relaxation of a slab in our DFT code, 8 runs (76 to 77 atoms): 34 to 98 s each on 16 vCPUs (AMD EPYC, Intel Xeon).", "rev-vdW-DF2 single point on a slab in our DFT code, with a search for lower electronic states, 3 runs (76 to 77 atoms): 43 to 396 s each on 16 vCPUs (AMD EPYC, Intel Xeon).", "a search for a fragment's poses with the learned potential PET-MAD (65 atoms): 48 s on 16 vCPUs (AMD EPYC).", "a search for a fragment's poses among spectators with the learned potential PET-MAD (77 atoms): 284 s on 16 vCPUs (Intel Xeon).", "r²SCAN+rVV10 single point on a slab in our DFT code, with a search for lower electronic states, 2 runs (76 to 77 atoms): 110 to 124 s each on 16 vCPUs (AMD EPYC, Intel Xeon).", "optB88-vdW single point on a slab in our DFT code, with a search for lower electronic states, 2 runs (76 to 77 atoms): 55 to 61 s each on 16 vCPUs (AMD EPYC, Intel Xeon).", "RPBE single point on a slab in our DFT code, with a search for lower electronic states, 2 runs (76 to 77 atoms): 20 to 39 s each on 16 vCPUs (AMD EPYC).", "rev-vdW-DF2 force constants of an adsorbate by finite differences in our DFT code (77 atoms): 108 s on 16 vCPUs (Intel Xeon)."]}